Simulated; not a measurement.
{"formula": "Y6Cu2N", "space_group": "P2_1/c", "property": "orbital make-up of the electronic states", "method": {"name": "r²SCAN, with Löwdin's projections of the states", "program": "our DFT code", "known_error": "In our tests on 61 crystals, our DFT code and VASP agreed within 0.05 eV on a centre and 1 point on a share nine times in ten, but another choice of orbitals often changes a share by 10 to 60% of itself, and typically moves a centre by 0.1 eV, or by 0.3 for an early metal's d and 0.7 for a metal's p."}, "notes": ["Our DFT code projects the states on free atoms' orbitals, made orthogonal by Löwdin's method, and our own script averages over energy, so counts and shares are approximate.", "A shell's centre is the mean energy of the middle 80% of its filled states, over all its element's atoms, and its marks are the means around their 10% and 90% points. Its count includes its share of the bonds, so a formally empty shell has one too.", "What a shell has below the lowest energy that is counted, as in the 2s bands of N, O and F, is left out, so its count can be short.", "Energies are from the Fermi level, and states are counted down to −12 eV. A shell may have gaps between its marks, so its centre is a mean and needn't be a level. Weight in a distant band can pull a mark far out, and the centre too.", "Densities of states are of both spins, and are converged to about 5%, except beside narrow peaks and in dips. Those at the Fermi level are averaged over about 0.1 eV, so beside a steep edge they take in its tail.", "The rest of the states lies in shells that aren't named, such as most elements' outer s, or in no orbital, as between the atoms. Most metals' empty p shells aren't projected on, so their neighbours' counts and shares take in part of that weight.", "The d shell of Y is wide enough to take in part of the neighbours' states, so its weight in the filled states and at the Fermi level can be too high."], "values": {"filled_shells": {"Y 4d": {"electrons_per_atom": 2.0, "centre_eV": -1.42, "lower_mark_eV": -3.8, "upper_mark_eV": -0.1}, "Cu 3d": {"electrons_per_atom": 9.6, "centre_eV": -3.17, "lower_mark_eV": -3.3, "upper_mark_eV": -3.1}, "N 2p": {"electrons_per_atom": 4.2, "centre_eV": -3.72, "lower_mark_eV": -4.3, "upper_mark_eV": -2.2}}, "states_at_the_fermi_level_per_eV_per_atom": 0.88, "mean_states_per_eV_per_atom_in_ranges_from_the_fermi_level": {"−1.5 to 0 eV": 0.8, "−0.3 to 0 eV": 1.16, "0 to 0.3 eV": 0.4, "0 to 1.5 eV": 0.83}, "shares_at_the_fermi_level_percent": {"Y 4d": 76, "Cu 3d": 2, "N 2p": 1, "the rest": 21}, "states_at_the_fermi_level_per_eV_per_atom_of_its_element": {"Y 4d": 1.0, "Cu 3d": 0.091, "N 2p": 0.076}}, "structure": {"cell": {"a": 6.482, "b": 6.853, "c": 11.541, "beta": 123.48}, "sites": [["Y", "4e", 0.1217, 0.0259, 0.2408], ["Y", "4e", 0.2518, 0.7104, 0.0591], ["Y", "4e", 0.352, 0.1991, 0.0594], ["Cu", "4e", 0.2882, 0.0691, 0.7517], ["N", "2a", 0, 0, 0]], "relaxed_in": "r²SCAN", "starting_structure": "a calculated one from the Alexandria database"}, "ground_state": {"method": "r²SCAN", "program": "our DFT code", "energy_above_hull_meV_per_atom": 20, "magnetic_order": "none"}, "notes_on_the_results": {"notes": ["Within 1.5 eV of the Fermi level the density of states, per eV and atom and averaged over about 0.1 eV, is highest (1.35) at +1.15 eV. Within 1.5 eV of the Fermi level it is lowest (0.22) at +0.25 eV."]}, "run_times": {"this_property": ["Our DFT code, r²SCAN single point with density of states (18 atoms, 120 k-points, 700-point k-mesh for the density of states): 74 s on 16 vCPUs (AMD EPYC)."]}}